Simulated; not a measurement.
{"material": "amorphous Fe₇₄B₂₆", "nominal_atomic_percent": {"B": 26.0, "Fe": 74.0}, "how_its_cells_were_made": "The learned potential PET-OMat-S 1.0 cooled 4 melts of about 100 atoms (starting temperature 2400 to 2500 K) at 67 to 69 K/ps, with its pressure corrected to DFT's, to 45% of their starting temperature, and then to 300 K in a few ps. VASP, in r²SCAN at one k-point, with collinear spin from a ferromagnetic start, then relaxed each glass's atoms and volume at 0 K. So fast a quench leaves more disorder than a real glass has, and the composition may really crystallise or unmix.", "cell": "Number 3 of 4. One cell's values scatter about the glass's.", "atoms_in_the_cell": {"B": 26, "Fe": 74}, "structure": {"method": "A learned potential's quench, relaxed in r²SCAN by VASP.", "cubic_cell_side_angstrom": 10.042, "positions_angstrom": {"B": [[1.96, 9.17, 7.29], [4.26, 1.4, 2.87], [5.74, 5.12, 8.65], [3.48, 9.15, 0.7], [0.56, 7.49, 9.48], [6.82, 5.75, 5.26], [3.4, 4.91, 0.67], [2.19, 6.03, 7.92], [0.33, 4.15, 8.49], [8.69, 1.27, 2.62], [1.47, 7.05, 5.27], [1.35, 1.66, 5.11], [6.2, 4.08, 5.45], [9.74, 1.24, 7.84], [3.93, 2.06, 7.82], [8.11, 9.31, 6.0], [6.56, 0.04, 5.5], [7.09, 8.37, 2.97], [3.36, 7.27, 4.42], [3.19, 5.13, 6.77], [9.68, 4.76, 2.51], [9.14, 4.57, 7.27], [7.98, 5.03, 1.75], [6.72, 3.71, 1.6], [6.12, 2.5, 0.49], [6.85, 9.06, 9.58]], "Fe": [[0.63, 9.66, 8.84], [5.16, 1.39, 6.22], [4.65, 8.7, 5.34], [0.72, 7.59, 7.27], [9.67, 4.13, 0.51], [9.27, 8.4, 2.63], [6.41, 1.9, 2.55], [1.7, 4.89, 2.18], [9.13, 5.95, 8.91], [6.92, 7.94, 5.12], [0.09, 5.94, 4.15], [2.3, 3.09, 0.62], [0.27, 2.82, 6.68], [9.67, 8.1, 5.04], [5.85, 1.26, 8.74], [4.46, 3.25, 1.75], [7.45, 9.88, 1.49], [4.81, 8.53, 9.18], [8.08, 9.95, 4.04], [5.68, 6.78, 7.04], [2.48, 0.92, 1.69], [2.1, 9.02, 5.26], [2.74, 3.17, 5.87], [7.42, 7.01, 1.31], [4.64, 3.43, 9.42], [3.32, 0.86, 4.67], [1.43, 8.65, 1.09], [4.81, 3.87, 7.04], [7.96, 6.34, 3.51], [10.03, 6.51, 1.37], [5.4, 7.12, 3.37], [4.91, 0.74, 0.97], [7.2, 4.39, 9.82], [0.39, 2.5, 2.14], [7.08, 4.65, 7.27], [8.19, 2.17, 0.77], [5.51, 8.41, 1.36], [6.81, 6.95, 9.07], [3.92, 5.37, 2.85], [9.95, 0.39, 1.09], [3.47, 9.04, 2.92], [3.91, 9.8, 7.33], [8.37, 3.39, 2.98], [1.51, 5.56, 9.74], [5.43, 5.65, 0.83], [1.99, 1.22, 7.15], [3.15, 7.26, 6.64], [4.71, 2.99, 4.31], [9.37, 1.8, 4.55], [1.62, 7.46, 3.21], [0.66, 3.68, 4.34], [8.45, 4.19, 5.32], [2.43, 3.67, 8.26], [3.95, 5.91, 8.87], [6.33, 9.25, 7.42], [0.91, 5.25, 6.52], [6.97, 2.19, 4.81], [7.89, 1.21, 6.78], [8.93, 8.37, 0.14], [6.32, 4.6, 3.41], [5.68, 9.97, 3.6], [0.03, 0.09, 6.2], [3.09, 0.84, 9.39], [2.43, 5.31, 4.66], [4.7, 5.64, 5.25], [8.53, 2.97, 8.41], [3.38, 7.03, 1.15], [8.28, 0.5, 9.12], [2.54, 8.01, 8.98], [8.51, 6.43, 6.38], [8.54, 8.43, 7.78], [0.59, 2.1, 9.43], [2.53, 2.74, 3.33], [0.85, 0.11, 3.48]]}}, "density": {"method": "The volume that VASP's r²SCAN gave after the learned potential's quench.", "known_error": "Against 31 measured amorphous metals it was 3% high on average, and its root-mean-square error in a change was 9%.", "g_per_cm3": 7.24}}